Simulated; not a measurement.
{"formula": "Zr3Al", "space_group": "Pmmn", "property": "optical response and colour of a metal", "method": {"name": "r²SCAN", "program": "dft", "known_error": "In our tests on 21 metals, its reflectance near 633 nm missed the measured one by 4 percentage points in the median, but by 19 to 28 in copper, TiN and AuAl₂, and in an earlier test by 38 in VN."}, "notes": ["The spectrum is that of independent particles, without local fields or spin–orbit coupling. The free electrons' damping isn't calculated, but taken as 0.1 eV. The transitions between bands are smeared by 0.1 eV, and their lifetimes, which would smooth peaks and dips, are left out.", "A reflectance is a flat surface's at normal incidence, and the colour is that of its mirror reflection in daylight. They and ε are means over polarisations. The film is free-standing and has that mean ε, and the sunlight is AM1.5G. The sphere is far smaller than the wavelength, and a value for a range is a mean over photon energy.", "The lowest plasmon is taken as the first energy at which ε₁ rises through zero with an ε₂ under 2, or under 5 if that zero is sharp. The strongest peak of energy loss can lie far higher. Over 8 eV ε₁ often grazes zero, so the plasmon can be many eV wide, and another zero could have counted. Its energy hasn't been tested against measurement."], "values": {"unscreened_plasma_energy_of_free_electrons_eV": 2.76, "least_unscreened_plasma_energy_over_polarisations_eV": 2.28, "polarisation_of_plasmon_and_onset": "along a", "lowest_plasmon_eV": 16.05, "interband_onset_eV": null, "reflectance_percent": {"450 nm": 56, "550 nm": 57, "633 nm": 57, "650 nm": 57}, "permittivity_at_633_nm": {"ε1": 1.8, "ε2": 26}, "interband_ε2": {"0.5 eV": 80, "0.75 eV": 56, "1 eV": 44, "1.25 eV": 39, "1.5 eV": 29, "2 eV": 26, "3 eV": 17, "5 eV": 7.1}, "colour_CIELAB": {"L*": 80, "a*": 1, "b*": 1, "C*": 1}, "sunlight_absorbed_by_an_opaque_piece_percent": 40, "daylight_through_a_10_nm_film_percent": 19, "width_of_hyperbolic_range_eV": 0.0, "absorption_of_a_small_sphere_in_water_um2_per_um3": {"400 to 700 nm": 13, "700 to 1350 nm": 4.3}, "mean_interband_ε2_from_800_to_2500_nm": 47}, "structure": {"origin_choice": 2, "cell": {"a": 5.081, "b": 6.042, "c": 5.535}, "sites": [["Zr", "2a", 0.25, 0.25, 0.1344], ["Zr", "4e", 0.25, 0.001, 0.6609], ["Al", "2b", 0.25, 0.75, 0.17]], "relaxed_in": "r²SCAN", "starting_structure": "a calculated one from the Alexandria database"}, "ground_state": {"method": "r²SCAN", "program": "dft", "energy_above_hull_meV_per_atom": 39, "magnetic_order": "none"}, "notes_on_the_results": {"notes": ["The free electrons' plasma energy is 2.76 eV (3.0 along a, 2.9 along b and 2.3 along c). The plasmon is given for light polarised along a, where the crystal conducts best. That polarisation's ε₁ first rises through zero at 0.33 eV, but with an ε₂ of 95 that is too damped to count as a plasmon. The lowest zero that is sharp, or has little loss, is the plasmon at 16.05 eV.", "For light polarised along a, the ε₂ of the transitions between bands is already over 1 at 0.3 eV, the lowest energy that is looked at, so no onset is given. A clear window, in which it stays under 1 just above the plasmon, is looked for only where the plasmon lies under 5 eV.", "At 633 nm, by axis, ε is 2.4 + 28i along a, −0.59 + 22i along b and 3.5 + 29i along c. Depending on the polarisation, it reflects 58% along a, 55% along b and 58% along c, a contrast of 2 points by the unrounded values.", "The absorption of a small sphere of it in water has no strong, clear peak between 0.5 and 5 eV, but rises to 76 μm² per μm³ by 5 eV. The sphere's plasmon needs ε₁ near −3.5 and a small ε₂.", "From 0.63 eV to 1.99 eV, ε₁ is negative for one polarisation and positive for another, and that is the widest of several such stretches. But to count as hyperbolic it has to be larger in size than ε₂ in both, and no such range is 0.05 eV wide. Within that stretch it comes nearest at 1.26 eV, where ε is 2.2 + 33i along a, −7.7 + 41i along b and 7.8 + 43i along c.", "The remaining notes are on the crystal's structure and ground state.", "The crystal lies 39 meV per atom above another structure of this formula, one from the Materials Project in space group Pm-3m."]}, "run_times": {"this_property": ["r²SCAN single point with independent-particle optics (8 atoms, 360 k-points, 180-point k-mesh for the optics, 119 bands, k·p interpolation between the k-points): 96 s on 4 vCPUs (Intel Xeon)."]}}